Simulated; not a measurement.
{"formula": "Sc6MnGa2", "space_group": "P-62m", "property": "magnetic moments under pressure", "method": {"name": "r²SCAN, from cells of slightly less and more volume with the shape and atoms relaxed, at 0 K", "program": "dft", "known_error": "In our tests of r²SCAN on three strongly magnetic metals, the net moment's fall with pressure was within 12% of the measured one in two of them, but three times too small in YFe₂, and in 29 crystals whose d ln m/d ln V was 1 or more, another meta-GGA found no magnetic order in half, and typically differed by a factor of two in the rest."}, "notes": ["The remaining notes are on the crystal's structure and ground state.", "r²SCAN can give a metal moments that are too large, or that the real one lacks, and can choose the wrong order."], "structure": {"cell": {"a": 7.847, "c": 3.567}, "sites": [["Sc", "3f", 0.3972, 0, 0], ["Sc", "3g", 0.7383, 0, 0.5], ["Mn", "1a", 0, 0, 0], ["Ga", "2d", "1/3", "2/3", 0.5]], "relaxed_in": "r²SCAN", "starting_structure": "a calculated one from the Alexandria database"}, "values": {"log_moment_slope_with_log_volume": 0.63, "hydrostatic_bulk_modulus_GPa": 69.8}, "ground_state": {"method": "r²SCAN", "program": "dft", "energy_above_hull_meV_per_atom": 34, "magnetic_order": "ferrimagnetic"}, "notes_on_the_results": {"notes": ["With 2% less and more volume (steps of 0.02 in ln V), and the shape and atoms relaxed, in the same magnetic order, the pressure changes by +1.45 and −1.34 GPa, which is a bulk modulus of 69.8 GPa. Each 1% of volume changes a by 0.29% and c by 0.41%.", "The integral of the spin density's size, which is 0.87 μB per atom, changes by −1.28% when squeezed and by +1.23% when stretched, so d ln m/d ln V is 0.63. The net moment changes by −0.009 and +0.006 μB per formula unit."]}, "run_times": {"this_property": ["r²SCAN relaxation in a fixed cell, 7 runs (9 atoms, 686 k-points, spin-polarised): from 15 s (1 step) to 93 s (3 steps) on 16 vCPUs, summing to 6.4 min."]}}